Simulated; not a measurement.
{"material": "amorphous Sm₀.₉Ta₀.₁O₁.₆ on GaN", "family": "amorphous insulators on GaN and silicon carbide", "design": {"channel": "GaN", "host": "Sm", "guest": "Ta", "share": 0.1, "nitrogen": 0}, "what": "one cell of amorphous Sm₀.₉Ta₀.₁O₁.₆", "formula": "Sm34Ta4O61", "method": "Quenched from the melt with the learned potential PET-MAD, which also gave the vibrations, and relaxed with its cell in r²SCAN (our DFT code). The gap with vibrations is from one snapshot, so its difference from the gap at rest is noisy. A gap is at Γ. It passes over one filled level for every 20 anions, and up to as many empty ones that are spread over fewer than ten atoms. The optical permittivity is from r²SCAN in VASP.", "check_against_measurements": {"summary": "Barriers for holes were compared with 18 photoemission values from three groups, mostly of simple oxides on GaN. A change of insulator within one group's values was 0.63 eV off, against 1.03 eV for predicting no change, but among the metal oxides alone it was hardly better than predicting no change. Barriers for electrons failed the same check (1.6 eV off, no better than no change), and oxynitrides, the interface's own dipole and the other properties are unchecked.", "properties": {"barrier for holes": {"bar": "missed, with an error in a change of 0.63 eV, where 0.5 was allowed and predicting no change gives 1.03", "least_change_taken_as_resolved": "0.65 eV"}}, "failed": {"barrier for electrons": "an error in a change of 1.63 eV, against a bar of 0.50 and 1.60 for predicting no change"}}, "known_limit": "Against 12 measured cases on GaN and SiC, ten of this method's conduction edges were within about 0.8 eV, as often high as low. MgO's was about 3 eV too low, and that of an oxide of Al and Ti 1.5 eV too high. So a change in the barrier for electrons between insulators was no better than predicting none. Where our DFT code holds a lanthanide's 4f shell in the core, it uses pslibrary's PAW files with an added f projector. That projector was set by agreement with VASP, so a repeat in VASP isn't wholly independent.", "caveats": ["The learned potential treated Sm as Y. DFT has Sm with its 4f shell in the core, so the edges leave out any 4f levels.", "By our own rule, a cell is partly crystallised if its cations' strongest Bragg peak is over half a perfect crystal's. Glassy ones have 0.15 to 0.4 of it, and some lie between.", "The hybrid's gaps of these glasses can miss those of real films by about 2 eV either way. Silica's is 9.9 eV against a measured 8.9 (Afanas'ev and Stesmans, 2000), and MgO's barriers on GaN are 2.3 eV for holes and 0.1 for electrons, against a measured 1.2 and 2.8 (Supardan and colleagues, 2019)."], "quench_ps": 14.1, "partly_crystallised": false, "density_g_cm3": 7.206, "optical_permittivity_zz": 3.979, "gap_ev": {"r2scan": 4.075, "hse06": 5.042, "dielectric_dependent_pbe0": 5.79, "dielectric_dependent_pbe0_with_vibrations": 5.705}, "cations": {"Sm": {"anions_around": 6.353, "median_bond_angstrom": 2.352}, "Ta": {"anions_around": 5.5, "median_bond_angstrom": 1.944}}, "largest_force_left_ev_angstrom": 0.033, "structure_from_learned_potential": {"lattice_angstrom": [[11.339, 0.0, 0.0], [0.0, 11.339, 0.0], [0.0, 0.0, 11.339]], "sites_fractional": [["Ta", 0.9692, 0.4015, 0.7327], ["Ta", 0.1141, 0.7189, 0.8329], ["O", 0.7512, 0.0678, 0.4059], ["Sm", 0.6108, 0.2114, 0.4421], ["Sm", 0.029, 0.5316, 0.342], ["O", 0.0917, 0.381, 0.6214], ["Sm", 0.7441, 0.9486, 0.5649], ["Sm", 0.9838, 0.4598, 0.0201], ["O", 0.4328, 0.904, 0.6477], ["O", 0.48, 0.9044, 0.8984], ["Sm", 0.5348, 0.6986, 0.1629], ["O", 0.045, 0.3418, 0.3724], ["O", 0.6201, 0.5968, 0.5008], ["Sm", 0.3946, 0.2344, 0.2412], ["O", 0.596, 0.8541, 0.4468], ["O", 0.0614, 0.5819, 0.74], ["O", 0.4704, 0.5586, 0.035], ["Sm", 0.306, 0.5202, 0.1622], ["O", 0.365, 0.3344, 0.8604], ["O", 0.8073, 0.5277, 0.9756], ["Sm", 0.896, 0.9434, 0.2274], ["Sm", 0.0743, 0.2455, 0.2076], ["Ta", 0.037, 0.0047, 0.9648], ["O", 0.3193, 0.756, 0.0719], ["O", 0.8648, 0.3037, 0.6258], ["O", 0.209, 0.9133, 0.5155], ["O", 0.5387, 0.6166, 0.778], ["O", 0.4942, 0.0954, 0.3327], ["Sm", 0.7166, 0.3973, 0.2181], ["O", 0.8556, 0.5241, 0.6942], ["Sm", 0.3906, 0.9935, 0.48], ["O", 0.6139, 0.3248, 0.7995], ["Sm", 0.6737, 0.9236, 0.9899], ["O", 0.6143, 0.1015, 0.6313], ["Sm", 0.955, 0.6734, 0.5933], ["Sm", 0.6266, 0.9697, 0.2823], ["Sm", 0.2611, 0.7319, 0.3944], ["Sm", 0.8213, 0.1976, 0.0248], ["O", 0.6454, 0.7302, 0.9968], ["Sm", 0.1422, 0.9978, 0.3507], ["O", 0.6878, 0.5877, 0.2218], ["O", 0.9793, 0.0996, 0.2969], ["Sm", 0.4486, 0.2887, 0.6804], ["Sm", 0.9146, 0.1935, 0.4597], ["Sm", 0.7463, 0.4489, 0.5486], ["Sm", 0.2088, 0.2583, 0.9292], ["O", 0.5302, 0.8999, 0.1333], ["O", 0.0818, 0.3871, 0.8619], ["O", 0.1783, 0.6273, 0.2494], ["O", 0.3174, 0.9061, 0.3021], ["O", 0.0955, 0.1273, 0.5138], ["O", 0.031, 0.1603, 0.0342], ["O", 0.6509, 0.313, 0.0517], ["O", 0.8484, 0.8039, 0.5065], ["O", 0.5736, 0.3623, 0.5505], ["O", 0.122, 0.0758, 0.8352], ["Sm", 0.7361, 0.7006, 0.3872], ["Sm", 0.8157, 0.6831, 0.0859], ["O", 0.875, 0.3047, 0.8559], ["O", 0.0448, 0.838, 0.2958], ["Sm", 0.4311, 0.7098, 0.9076], ["O", 0.3744, 0.1748, 0.5301], ["O", 0.3672, 0.1552, 0.0631], ["O", 0.2286, 0.1662, 0.3039], ["O", 0.3343, 0.408, 0.5724], ["Ta", 0.5234, 0.9907, 0.7578], ["O", 0.77, 0.3214, 0.397], ["O", 0.1731, 0.3769, 0.091], ["O", 0.8805, 0.0353, 0.9095], ["O", 0.2703, 0.6828, 0.7919], ["O", 0.5468, 0.3435, 0.3029], ["O", 0.3113, 0.3976, 0.317], ["O", 0.6429, 0.0845, 0.882], ["O", 0.4244, 0.1215, 0.7874], ["O", 0.139, 0.974, 0.1141], ["O", 0.9323, 0.8573, 0.0554], ["O", 0.1343, 0.8595, 0.9231], ["Sm", 0.211, 0.2826, 0.4759], ["Sm", 0.5114, 0.2237, 0.9418], ["O", 0.1195, 0.6257, 0.4955], ["O", 0.6536, 0.877, 0.7243], ["O", 0.9552, 0.5877, 0.1746], ["O", 0.0309, 0.8127, 0.7162], ["Sm", 0.3432, 0.9482, 0.1072], ["O", 0.7476, 0.8168, 0.231], ["Sm", 0.1096, 0.7649, 0.1235], ["Sm", 0.0785, 0.9996, 0.654], ["Sm", 0.6339, 0.4933, 0.9035], ["Sm", 0.5319, 0.7256, 0.6166], ["O", 0.0663, 0.6389, 0.9713], ["O", 0.896, 0.3299, 0.1446], ["O", 0.4161, 0.6248, 0.2942], ["O", 0.8885, 0.0611, 0.631], ["Sm", 0.2311, 0.5473, 0.6394], ["O", 0.7458, 0.0461, 0.1313], ["O", 0.8689, 0.5682, 0.4445], ["Sm", 0.7697, 0.1781, 0.7492], ["Sm", 0.4571, 0.485, 0.4322], ["O", 0.369, 0.6509, 0.5374]]}, "structure_after_r2scan": {"lattice_angstrom": [[11.523, -0.042, 0.418], [-0.042, 11.84, 0.649], [0.418, 0.649, 11.557]], "sites_fractional": [["Ta", 0.9595, 0.3518, 0.7182], ["Ta", 0.1114, 0.7261, 0.8318], ["O", 0.7607, 0.0411, 0.4066], ["Sm", 0.6316, 0.2058, 0.426], ["Sm", 0.0117, 0.509, 0.3717], ["O", 0.0801, 0.3762, 0.5946], ["Sm", 0.7396, 0.9221, 0.5742], ["Sm", 0.9974, 0.4712, 0.9664], ["O", 0.4399, 0.9074, 0.6916], ["O", 0.484, 0.933, 0.9229], ["Sm", 0.522, 0.7052, 0.1609], ["O", 0.0495, 0.3279, 0.3508], ["O", 0.603, 0.5823, 0.5166], ["Sm", 0.4213, 0.24, 0.221], ["O", 0.5684, 0.8636, 0.4777], ["O", 0.0668, 0.5851, 0.777], ["O", 0.4615, 0.5868, 0.0273], ["Sm", 0.2869, 0.5251, 0.1501], ["O", 0.329, 0.3661, 0.7855], ["O", 0.8109, 0.5393, 0.0063], ["Sm", 0.9067, 0.956, 0.2307], ["Sm", 0.0732, 0.2486, 0.1846], ["Ta", 0.0386, 0.008, 0.9586], ["O", 0.328, 0.7804, 0.0761], ["O", 0.8491, 0.2805, 0.6204], ["O", 0.2155, 0.914, 0.5355], ["O", 0.5576, 0.6724, 0.7867], ["O", 0.5081, 0.0958, 0.329], ["Sm", 0.7406, 0.4184, 0.2036], ["O", 0.8724, 0.4807, 0.7359], ["Sm", 0.3981, 0.9826, 0.49], ["O", 0.6085, 0.4118, 0.794], ["Sm", 0.6831, 0.934, 0.9871], ["O", 0.6012, 0.1074, 0.6314], ["Sm", 0.95, 0.6506, 0.6193], ["Sm", 0.6284, 0.9541, 0.2913], ["Sm", 0.2441, 0.7203, 0.392], ["Sm", 0.8065, 0.2024, 0.0266], ["O", 0.6728, 0.7378, 0.0097], ["Sm", 0.1571, 0.0021, 0.3625], ["O", 0.6316, 0.577, 0.2609], ["O", 0.9956, 0.0951, 0.3028], ["Sm", 0.4295, 0.2727, 0.6454], ["Sm", 0.9195, 0.1785, 0.4546], ["Sm", 0.7082, 0.441, 0.6173], ["Sm", 0.2249, 0.2537, 0.909], ["O", 0.5422, 0.8986, 0.1419], ["O", 0.0764, 0.3597, 0.83], ["O", 0.149, 0.618, 0.2454], ["O", 0.329, 0.9099, 0.3087], ["O", 0.1013, 0.1231, 0.5138], ["O", 0.9937, 0.1206, 0.0594], ["O", 0.6443, 0.3295, 0.0513], ["O", 0.8142, 0.7635, 0.5361], ["O", 0.5792, 0.3465, 0.5346], ["O", 0.1205, 0.1016, 0.832], ["Sm", 0.751, 0.66, 0.3888], ["Sm", 0.8432, 0.6977, 0.0933], ["O", 0.8806, 0.2495, 0.8423], ["O", 0.0696, 0.8488, 0.2956], ["Sm", 0.4183, 0.752, 0.8954], ["O", 0.3605, 0.1598, 0.5257], ["O", 0.3777, 0.1902, 0.0423], ["O", 0.2406, 0.1692, 0.2824], ["O", 0.3288, 0.4018, 0.5343], ["Ta", 0.5195, 0.012, 0.7668], ["O", 0.7924, 0.2978, 0.3558], ["O", 0.1696, 0.3899, 0.0515], ["O", 0.8881, 0.0101, 0.8932], ["O", 0.2689, 0.6957, 0.8017], ["O", 0.5621, 0.3404, 0.2964], ["O", 0.3262, 0.3911, 0.2846], ["O", 0.6543, 0.1257, 0.905], ["O", 0.4262, 0.138, 0.8049], ["O", 0.1705, 0.9822, 0.0702], ["O", 0.9568, 0.8698, 0.0678], ["O", 0.1225, 0.8753, 0.886], ["Sm", 0.2145, 0.279, 0.4492], ["Sm", 0.5324, 0.2662, 0.9191], ["O", 0.1038, 0.6116, 0.5048], ["O", 0.6755, 0.9442, 0.7748], ["O", 0.8752, 0.5737, 0.2493], ["O", 0.0281, 0.7993, 0.7084], ["Sm", 0.3638, 0.9724, 0.1036], ["O", 0.7649, 0.8097, 0.2472], ["Sm", 0.1305, 0.7865, 0.1216], ["Sm", 0.0873, 0.9901, 0.6673], ["Sm", 0.6365, 0.5478, 0.922], ["Sm", 0.5022, 0.7096, 0.6056], ["O", 0.0491, 0.6624, 0.9892], ["O", 0.9106, 0.3365, 0.1055], ["O", 0.3825, 0.6246, 0.2909], ["O", 0.8966, 0.0273, 0.6167], ["Sm", 0.2263, 0.5052, 0.6572], ["O", 0.75, 0.0382, 0.1341], ["O", 0.8596, 0.5375, 0.4991], ["Sm", 0.7913, 0.1186, 0.75], ["Sm", 0.4772, 0.4805, 0.3963], ["O", 0.3416, 0.6444, 0.5483]]}, "run_times": ["r²SCAN and HSE06 on the channel's crystal in our DFT code (4 atoms): 11 s on 16 vCPUs (Intel Xeon).", "melt, quench and vibrations of the glass with PET-MAD, 6 runs (99 atoms): 918 to 1,088 s each on 4 vCPUs (Intel Xeon).", "r²SCAN relaxation of the glass in our DFT code, 6 runs (99 atoms): 231 to 822 s each on 16 vCPUs (AMD EPYC, Intel Xeon).", "levels of the glass in our DFT code, once with HSE06 and twice with dielectric-dependent PBE0, 6 runs (99 atoms): 225 to 542 s each on 16 vCPUs (AMD EPYC, Intel Xeon).", "melt and quench of the insulator on the channel with PET-MAD, 10 runs (281 atoms): 718 to 1,325 s each on 16 vCPUs (AMD EPYC, Intel Xeon).", "r²SCAN relaxation of the stack in our DFT code, 10 runs (371 atoms): 453 to 1,570 s each on 16 vCPUs (AMD EPYC, Intel Xeon)."]}